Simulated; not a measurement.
{"formula": "Sr2SbO2Se2", "space_group": "C2/m", "property": "plasma frequency and Fermi velocity", "method": {"name": "r²SCAN", "program": "The DFT code and BoltzTraP2 26.3.1", "known_error": "In our tests on 28 metals, its plasma frequencies missed the measured ones by 13% in the median and were mostly too high, most of all in the magnets Fe and FeSn, at 1.7 and 2.6 times the measured."}, "notes": ["BoltzTraP2 interpolated the bands from 1009 irreducible k-points. The sums over the Fermi surface are at 300 K, without spin–orbit coupling. The plasma frequency is Drude's, unscreened. All electrons are taken to have one mean free path λ, which isn't calculated. Correlations that make electrons heavier are left out."], "values": {"plasma_frequency_eV": 2.03, "rms_fermi_velocity_1e5_m_per_s": 3.54, "resistivity_times_mean_free_path_1e-16_ohm_m2": 43.0, "lowest_plasma_frequency_eV": 0.54, "highest_plasma_frequency_eV": 3.13, "resistivity_times_mean_free_path_along_best_axis_1e-16_ohm_m2": 18.1, "resistivity_times_mean_free_path_along_worst_axis_1e-16_ohm_m2": 566}, "structure": {"cell": {"a": 12.439, "b": 3.927, "c": 7.376, "beta": 120.74}, "sites": [["Sr", "4i", 0.1944, 0, 0.7472], ["Sb", "2a", 0, 0, 0], ["O", "4i", 0.184, 0, 0.0743], ["Se", "4i", 0.4482, 0, 0.6917]], "relaxed_in": "r²SCAN", "starting_structure": "a calculated one from the Alexandria database"}, "ground_state": {"method": "r²SCAN", "program": "dft", "energy_above_hull_meV_per_atom": 138, "magnetic_order": "none"}, "notes_on_the_results": {"notes": ["The plasma frequency is 3.13 eV along b, 1.52 at 4° from c and 0.54 at 4° from the normal to the bc plane, with a root mean square of 2.03. On their own k-mesh, these sums have 0.28 states per eV and atom at the Fermi level.", "The resistivity times λ is 18.1 × 10⁻¹⁶ Ω m² along b, 78.7 at 2° from c and 566 at 2° from the normal to the bc plane, with a harmonic mean of 43.0."]}, "run_times": {"this_property": ["r²SCAN single point with band energies, 5 runs (7 atoms, 288 k-points): from 10 s (bands at 148 k-points) to 22 s (bands at 320 k-points) on 16 vCPUs (AMD EPYC), summing to 71 s.", "BoltzTraP2, band interpolation and Boltzmann transport, 3 runs (7 atoms, 1 band): from 3 s (148 irreducible k-points) to 6 s (1,009 irreducible k-points) on 4 vCPUs (AMD EPYC), summing to 12 s.", "Together these used 20 vCPU-minutes."]}}